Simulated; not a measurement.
{"formula": "Ba2NdNbO6", "space_group": "Fm-3m", "property": "Seebeck coefficient against doping and temperature", "of": {"carriers": "holes"}, "method": {"name": "Boltzmann equation at a constant relaxation time, on HSE06's bands without spin–orbit coupling, as our own script fitted them to its levels and r²SCAN's", "program": "Our DFT code and BoltzTraP2 26.3.1", "known_error": "In our only tests with gaps over 1 eV in r²SCAN, on three oxides and TiCoSb, whose gaps reach 2.2 eV, it fell short of all 14 measured coefficients, typically by a third. Those tests were with spin–orbit coupling."}, "notes": ["BoltzTraP2 interpolated the bands from 147 k-points that symmetry leaves distinct, and misses further points near the edges by about 2 meV.", "Each mass is that of one parabolic band with as many holes and the same conductivity or Seebeck coefficient.", "While one sign of carrier conducts, the coefficient depends on how the relaxation time changes with energy, and not on its length. The second set of values has scattering in proportion to the density of states, which in doped crystals missed measurements by more, nearly always falling short, and sometimes had the wrong sign.", "Doping only moves the Fermi level in the static crystal's bands, which is crude at 10²¹ per cm³. Phonon drag and polarons are left out, and whether the crystal can be so doped or so heated isn't calculated.", "The remaining notes are on the crystal's structure and ground state.", "A real form can lie above another if it is made at high pressure or temperature. DFT can also misrank two forms, as r²SCAN puts rutile above anatase, and hcp Co above bcc.", "Nd is calculated as trivalent, with its 4f electrons held in the core, so their moment and levels are left out. Its PAW file is pslibrary's, regenerated with an added f projector that was set by agreement with VASP.", "The gap in r²SCAN is usually too narrow, but the 4f levels that are left out, above all Pr's and Tb's, can really lie inside a wide gap, and make the real one narrower still."], "caution": "Some of these results are doubtful; see the notes after them.", "values": {"net_doping_per_cm3": [1e+18, 1e+19, 1e+20, 1e+21], "seebeck_coefficient_microvolt_per_K": {"300 K": [753, 555, 358, 170], "600 K": [832, 634, 435, 240], "900 K": [881, 682, 484, 288]}, "seebeck_coefficient_with_scattering_by_density_of_states_microvolt_per_K": {"300 K": [702, 504, 310, 145], "600 K": [802, 603, 406, 215], "900 K": [847, 649, 451, 255]}, "conductivity_over_relaxation_time_1e18_per_ohm_m_s": {"300 K": [0.012, 0.12, 1.2, 12], "600 K": [0.012, 0.12, 1.2, 12], "900 K": [0.011, 0.11, 1.1, 11]}, "fermi_level_below_the_valence_band_top_eV": {"300 K": [-0.16, -0.1, -0.04, 0.03], "600 K": [-0.38, -0.26, -0.14, -0.01], "900 K": [-0.61, -0.43, -0.25, -0.06]}, "conductivity_mass_in_electron_masses": {"300 K": [2.3, 2.3, 2.3, 2.4], "600 K": [2.4, 2.4, 2.4, 2.4], "900 K": [2.5, 2.5, 2.5, 2.5]}, "seebeck_mass_in_electron_masses": {"300 K": [7.5, 7.5, 7.5, 7.3], "600 K": [6.9, 6.9, 6.9, 6.8], "900 K": [6.7, 6.7, 6.7, 6.7]}, "highest_power_factor_over_relaxation_time_1e10_W_per_m_K2_s": {"300 K": 34, "600 K": 67, "900 K": 94}, "doping_at_that_power_factor_per_cm3": {"300 K": 1e+21, "600 K": 1e+21, "900 K": 1e+21}, "seebeck_coefficient_at_that_power_factor_microvolt_per_K": {"300 K": 170, "600 K": 240, "900 K": 288}, "gap_of_these_bands_eV": 4.45}, "structure": {"cell": {"a": 8.631}, "sites": [["Ba", "8c", 0.25, 0.25, 0.25], ["Nd", "4a", 0, 0, 0], ["Nb", "4b", 0.5, 0.5, 0.5], ["O", "24e", 0.2691, 0, 0]], "relaxed_in": "r²SCAN", "starting_structure": "a calculated one from the Materials Project"}, "ground_state": {"method": "r²SCAN", "program": "our DFT code", "energy_above_hull_meV_per_atom": 17, "magnetic_order_without_4f_moments": "none"}, "notes_on_the_results": {"notes": ["The bands are r²SCAN's, corrected by a fit to HSE06's own levels at 52 k-points. Near the edges the fit misses a point that is left out of it by about 3 meV, on average.", "The bands have a gap of 4.45 eV, against a gap of 3.50 eV in r²SCAN. The 4f electrons of Nd are held in the core. That leaves out their moments, which would scatter the carriers, and their levels, which may lie in the gap and trap them.", "Within 0.3 eV of their top, the valence bands have maxima at Γ (one valley, shared by 3 bands) and at Γ (one valley, shared by 3 bands, 0.25 eV lower).", "These bands leave out spin–orbit coupling, which our DFT code can't give with the PAW files that we made to hold 4f in the core. It would change the coefficient wherever it splits or moves a band's edge, and may well split the holes', which several bands share. In VASP's r²SCAN, the bands have a gap of 3.46 eV with it, and a gap of 3.49 eV without.", "The highest power factor is sought among the dopings of 10¹⁷ to 10²¹ per cm³ that give the coefficient the carriers' own sign, and leave the Fermi level within 0.5 eV of the gap. At 300, 600 and 900 K it is still rising at one of those limits.", "The remaining notes are on the crystal's structure and ground state.", "The crystal lies 17 meV per atom above another structure of this formula, a measured one (COD 1528499) in space group C2/m."]}, "run_times": {"this_property": ["Our DFT code, r²SCAN single point with band energies, 4 runs (10 atoms, 4×4×4 k-mesh): from 6 s (bands at 92 k-points) to 17 s (bands at 62 k-points) on 4 vCPUs, summing to 40 s.", "Gaussian-process model of a hybrid's correction to the bands, 3 runs: 1 to 2 s each on 4 vCPUs (AMD EPYC), summing to 5 s.", "Our DFT code, HSE06 single point with band energies, 2 runs (10 atoms, 3×3×3 k-mesh, light settings): 98 s (bands at 20 k-points) and 2.8 min (bands at 28 k-points) on 16 vCPUs (Intel Xeon).", "BoltzTraP2, band interpolation and Boltzmann transport (10 atoms, 12 bands, 147 irreducible k-points): 7 s on 4 vCPUs (AMD EPYC).", "BoltzTraP2, band interpolation and search for valleys (10 atoms, 12 bands, 147 irreducible k-points): 4 s on 4 vCPUs (AMD EPYC).", "Together these used 74 vCPU-minutes."]}}